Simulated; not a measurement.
{"formula": "C17H17N3O2", "space_group": "Pc", "property": "relaxed structure and formation energy", "method": {"name": "r²SCAN+rVV10", "program": "dft", "known_error": "On molecular and organic crystals with hydrogen in our tests, none with a Hubbard U, it put 14 formation energies 0.1 eV per atom below their measured enthalpies, and made volumes 5% too small, on average. Its competing phases and elements may have used any of our builds. Put on one zero, their energies agreed within 0.13 meV per atom in nine of ten, but about one magnetic run in fifty ended in another state."}, "notes": ["The hull is built from a list of measured and predicted phases of these elements, in the same method. Most of those were relaxed by a learned potential and then loosely by DFT, which in a few left the potential's cell as it was.", "The formation energy leaves out zero-point energy, which matters with so much hydrogen, and in our tests those of compounds rich in N–H bonds lay 0.06 to 0.19 eV per atom below their measured enthalpies.", "The cohesive energy is relative to free atoms, and not to free molecules.", "An organic compound can lie far above the hull and still keep, since its bonds change only over high barriers.", "The groups are judged by their atoms' distances, and leave out bonds to metals.", "A label such as C1 counts that element's sites, in the structure's order.", "The formation energy is relative to graphite, H₂ molecules, O₂ molecules and N₂ molecules.", "Our list of phases has no other structure of this formula, so none was compared.", "In a crystal of molecules, the gap in r²SCAN+rVV10 was typically 35 to 45% narrower than by G₀W₀ in our tests."], "values": {"formation_energy_eV_per_atom": -0.126, "energy_above_hull_meV_per_atom": 187, "cohesive_energy_eV_per_atom": 5.02, "band_gap_eV": 2.37, "gap_is_direct": true, "least_direct_gap_eV": 2.37, "density_g_per_cm3": 1.4, "volume_Å3_per_atom": 8.96, "magnetic_order": "none", "covalent_groups_of_non_metals_per_formula_unit": {"C17H17N3O2": 1}, "dimensions_of_bonding": 0, "is_polar": true, "nearest_neighbours_Å": {"H–N": 1.01, "C–H": 1.08, "C–O": 1.24, "C–N": 1.34, "C–C": 1.38}, "neighbours": {"C1, C2, C3, C4, C5, C7, C9, C12, C16 and C17": "1 H at 1.08 to 1.09 Å and 2 C at 1.38 to 1.41 Å (C–C–C 119 to 124°)", "C6": "3 H at 1.09 Å and 1 C at 1.49 Å", "C8 and C14": "3 C at 1.40 to 1.49 Å", "C10 and C15": "1 N at 1.34 to 1.36 Å and 2 C at 1.39 to 1.49 Å", "C11": "1 O at 1.27 Å and 2 C at 1.41 and 1.49 Å", "C13": "1 O at 1.24 Å, 1 N at 1.36 Å and 1 C at 1.47 Å", "H1, H2, H3, H4, H5, H6, H7, H8, H9, H10, H11, H16 and H17": "1 C at 1.08 to 1.09 Å", "H12, H13 and H15": "1 N at 1.02 to 1.03 Å, facing 1 O at 1.77 to 1.96 Å (N–H···O 130 to 164°)", "H14": "1 N at 1.01 Å, facing 1 O at 2.08 Å (N–H···O 125°)", "O1 and O2": "1 C at 1.24 to 1.27 Å", "N1 and N2": "1 H at 1.02 to 1.03 Å, 1 C at 1.34 to 1.36 Å and 1 N at 1.38 Å (C–N–N 120 to 123°)", "N3": "2 H at 1.01 and 1.02 Å (118° apart) and 1 C at 1.36 Å"}, "lowest_mixture_of_other_formulas": [{"formula": "C", "share_of_atoms": 0.41}, {"formula": "NH3·H2O", "space_group": "Pbca", "share_of_atoms": 0.359, "formation_energy_eV_per_atom": -0.675}, {"formula": "CH4", "space_group": "I-43m", "share_of_atoms": 0.128, "formation_energy_eV_per_atom": -0.258, "structure_is_from": "the Materials Project"}, {"formula": "NH3", "space_group": "P2_13", "share_of_atoms": 0.103, "formation_energy_eV_per_atom": -0.365, "structure_is_from": "the Materials Project"}], "energy_above_that_mixture_meV_per_atom": 187}, "structure": {"cell": {"a": 9.707, "b": 7.428, "c": 10.902, "beta": 117.21}, "sites": [["C", "2a", 0, 0.0357, 0], ["C", "2a", 0.0194, 0.0861, 0.6042], ["C", "2a", 0.1952, 0.3251, 0.2973], ["C", "2a", 0.2599, 0.2833, 0.4368], ["C", "2a", 0.2897, 0.3494, 0.2337], ["C", "2a", 0.3902, 0.2273, 0.9602], ["C", "2a", 0.4142, 0.227, 0.7415], ["C", "2a", 0.4206, 0.2665, 0.5146], ["C", "2a", 0.4496, 0.332, 0.3102], ["C", "2a", 0.4803, 0.196, 0.8824], ["C", "2a", 0.4978, 0.2219, 0.6643], ["C", "2a", 0.5145, 0.2917, 0.4495], ["C", "2a", 0.7765, 0.2477, 0.1828], ["C", "2a", 0.8607, 0.1943, 0.329], ["C", "2a", 0.8843, 0.3203, 0.435], ["C", "2a", 0.9198, 0.0194, 0.3644], ["C", "2a", 0.9615, 0.259, 0.5731], ["H", "2a", 0.0462, 0.1708, 0.0242], ["H", "2a", 0.0827, 0.0443, 0.7111], ["H", "2a", 0.0706, 0.339, 0.2384], ["H", "2a", 0.1842, 0.2619, 0.4838], ["H", "2a", 0.239, 0.3846, 0.1251], ["H", "2a", 0.2701, 0.2575, 0.8894], ["H", "2a", 0.2944, 0.2681, 0.6926], ["H", "2a", 0.3951, 0.1124, 0.0245], ["H", "2a", 0.4397, 0.3434, 0.0282], ["H", "2a", 0.5245, 0.3536, 0.2622], ["H", "2a", 0.6391, 0.2829, 0.5104], ["H", "2a", 0.6816, -0.0104, 0.1288], ["H", "2a", 0.6914, 0.1279, 0.9007], ["H", "2a", 0.781, 0.462, 0.8115], ["H", "2a", 0.8134, 0.4438, 0.9813], ["H", "2a", 0.9025, 0.0748, 0.7831], ["H", "2a", 0.9758, 0.3531, 0.6543], ["O", "2a", 0.6405, 0.1827, 0.7192], ["O", "2a", 0.7767, 0.4033, 0.142], ["N", "2a", 0.6281, 0.1426, 0.9537], ["N", "2a", 0.6974, 0.1128, 0.0937], ["N", "2a", 0.8371, 0.4946, 0.41]], "relaxed_in": "r²SCAN+rVV10", "before_relaxation": {"source": "a measured one from the Crystallography Open Database", "space_group": "Pc", "cell": {"a": 9.947, "b": 7.603, "c": 11.028, "beta": 117.76}, "sites": [["C", "2a", 0, 0.0246, 0], ["C", "2a", 0.0192, 0.0976, 0.6008], ["C", "2a", 0.202, 0.3192, 0.3011], ["C", "2a", 0.2662, 0.2784, 0.439], ["C", "2a", 0.2931, 0.3441, 0.2386], ["C", "2a", 0.4002, 0.2315, 0.9603], ["C", "2a", 0.4214, 0.23, 0.7434], ["C", "2a", 0.4242, 0.2639, 0.5167], ["C", "2a", 0.4496, 0.3295, 0.3144], ["C", "2a", 0.4869, 0.1991, 0.8832], ["C", "2a", 0.5014, 0.2183, 0.6664], ["C", "2a", 0.5148, 0.2895, 0.4531], ["C", "2a", 0.7826, 0.2467, 0.1796], ["C", "2a", 0.8646, 0.1964, 0.3269], ["C", "2a", 0.8864, 0.3222, 0.4293], ["C", "2a", 0.9227, 0.0258, 0.3643], ["C", "2a", 0.9624, 0.2656, 0.5672], ["H", "2a", 0.0385, 0.138, 0.0236], ["H", "2a", 0.0714, 0.065, 0.6925], ["H", "2a", 0.0971, 0.3299, 0.2501], ["H", "2a", 0.2044, 0.2605, 0.4803], ["H", "2a", 0.2494, 0.3708, 0.1457], ["H", "2a", 0.2978, 0.2643, 0.8975], ["H", "2a", 0.319, 0.2602, 0.6978], ["H", "2a", 0.3991, 0.1263, 0.0081], ["H", "2a", 0.4475, 0.3247, 0.0251], ["H", "2a", 0.5108, 0.3464, 0.2724], ["H", "2a", 0.6199, 0.2799, 0.5038], ["H", "2a", 0.6858, 0.011, 0.1204], ["H", "2a", 0.6868, 0.128, 0.9124], ["H", "2a", 0.7936, 0.47, 0.8182], ["H", "2a", 0.8248, 0.451, 0.9624], ["H", "2a", 0.9087, 0.0552, 0.7962], ["H", "2a", 0.9742, 0.3434, 0.6365], ["O", "2a", 0.6389, 0.1727, 0.7198], ["O", "2a", 0.7876, 0.3961, 0.1377], ["N", "2a", 0.6309, 0.1424, 0.953], ["N", "2a", 0.7011, 0.1152, 0.0937], ["N", "2a", 0.8383, 0.4925, 0.4014]]}}, "measured": ["Measured at 150 K: a = 9.947 Å, b = 7.603 Å, c = 11.028 Å and β = 117.76° (Biswas et al., Dalton Trans., 2017; COD 7043639). The relaxed volume is 5.3% smaller. In the measured cell, the relaxed fractional coordinates put every atom but H within 0.12 Å of its measured place, and every H within 0.28 Å. A measured place of H is often rough, above all where it was found with X-rays, which hardly see H and put it too near the atom that it is bonded to."], "notes_on_the_results": {"notes": ["DFT reaches this structure both by itself and after a learned potential has taken the relaxation's first steps. No distortion of lower symmetry was looked for, except any that an order of spins or orbitals brings, so the crystal may be unstable against one.", "Its volume ends 5% smaller than in the measured structure from which it began. The calculation leaves out thermal and zero-point expansion.", "The strongest bonds, judged by their lengths, form separate C₁₇H₁₇O₂N₃ groups, and the shortest contact between those is H–O at 1.77 Å. Between atoms other than H it is O–N at 2.77 Å.", "No moments survive from a start with parallel spins.", "The band gap is direct, at Γ. The valence bands are as high at the zone-boundary point k = (0.5, 0, 0), to within 0.01 eV. Here k is in the reciprocal axes of the conventional cell."]}, "run_times": {"relaxation_and_ground_state": ["The learned potential PET-MAD, first guess at the structure, which DFT may not use (78 atoms): 73 s on 4 vCPUs (AMD EPYC).", "r²SCAN+rVV10 single point, 2 runs (78 atoms, 18 k-points, spin-polarised): 16 to 33 s each on 16 vCPUs.", "r²SCAN+rVV10 relaxation, 4 runs (78 atoms): from 24 s (12 k-points, 4 steps) to 77 s (18 k-points, 14 steps) on 16 vCPUs (Intel Xeon), summing to 3.1 min.", "r²SCAN+rVV10 single point with band energies, 2 runs (78 atoms, 16 k-points): 32 s (bands at 23 k-points) and 59 s (bands at 57 k-points) on 16 vCPUs (Intel Xeon).", "Together these used 92 vCPU-minutes."]}}